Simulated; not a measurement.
{"formula": "BaZn3P3", "space_group": "Pm-3n", "property": "plasma frequency and Fermi velocity", "method": {"name": "r²SCAN", "program": "The DFT code and BoltzTraP2 26.3.1", "known_error": "In our tests on 28 metals, its plasma frequencies missed the measured ones by 13% in the median and were mostly too high, most of all in the magnets Fe and FeSn, at 1.7 and 2.6 times the measured."}, "notes": ["BoltzTraP2 interpolated the bands from 85 irreducible k-points. The sums over the Fermi surface are at 300 K, without spin–orbit coupling. The plasma frequency is Drude's, unscreened. All electrons are taken to have one mean free path λ, which isn't calculated. Correlations that make electrons heavier are left out."], "structure": {"cell": {"a": 6.692}, "sites": [["Ba", "2a", 0, 0, 0], ["Zn", "6c", 0.25, 0, 0.5], ["P", "6d", 0.25, 0.5, 0]], "relaxed_in": "r²SCAN", "starting_structure": "a calculated one from the Alexandria database"}, "values": {"plasma_frequency_eV": 3.63, "rms_fermi_velocity_1e5_m_per_s": 8.49, "resistivity_times_mean_free_path_1e-16_ohm_m2": 31.9}, "ground_state": {"method": "r²SCAN", "program": "dft", "energy_above_hull_meV_per_atom": 58, "magnetic_order": "none"}, "notes_on_the_results": {"notes": ["On their own k-mesh, these sums have 0.15 states per eV and atom at the Fermi level."]}, "run_times": {"this_property": ["r²SCAN single point with band energies (14 atoms, 256 k-points, bands at 19 k-points): 17 s on 4 vCPUs (Intel Xeon).", "r²SCAN single point with band energies, 4 runs (14 atoms, 256 k-points): from 5 s (bands at 40 k-points) to 30 s (bands at 320 k-points) on 16 vCPUs, summing to 74 s.", "BoltzTraP2, band interpolation and Boltzmann transport, 3 runs (14 atoms, 3 bands): from 5 s (19 irreducible k-points) to 6 s (40 irreducible k-points) on 4 vCPUs (Intel Xeon), summing to 16 s.", "Together these used 22 vCPU-minutes."]}}